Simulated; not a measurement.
{"formula": "Hg2O2HBr", "space_group": "Cmmm", "property": "refractive index and optical absorption", "method": {"name": "r²SCAN by independent particles, moved to HSE06's gap, without excitons, local fields, phonons or spin–orbit coupling", "program": "dft", "known_error": "In our tests on 54 crystals with direct gaps over 1.2 eV, it missed the refractive index measured below the gap by 3% on average, while Abbe numbers were about a quarter too high, and absorption near the edge was often only half the measured."}, "notes": ["If p, d or f levels of Hg form a band edge, spin–orbit coupling mixes them, which can brighten a weak or forbidden transition, though not one that parity forbids, and can shrink the spread between polarisations.", "The onsets share the error of HSE06's gap. In our tests on 150 semiconductors to which it gave 1 to 4 eV, HSE06 missed the measured gap by 0.3 eV on average, and was up to about 1 eV too narrow in ionic ones.", "The remaining notes are on the crystal's structure and ground state.", "The gap in r²SCAN is typically 20 to 30% too narrow, by our tests.", "With spin–orbit coupling a gap in r²SCAN is usually too narrow, so it needn't be nearer the real one than the gap without."], "values": {"refractive_index_at_long_wavelengths": 2.06, "electronic_permittivity": 4.23, "refractive_index_at_589_nm": 2.15, "refractive_index_at_589_nm_by_polarisation": {"along a": 2.24, "along b": 2.2, "along c": 2.0}, "birefringence_at_long_wavelengths": 0.242, "birefringence_at_589_nm": 0.24, "abbe_number": null, "onset_of_direct_absorption_at_1_per_μm_eV": 2.6, "onset_above_band_gap_eV": 0.4, "onset_of_direct_absorption_at_10_per_μm_eV": 3.73, "direct_absorption_at_589_nm_per_μm": 0, "efficiency_of_an_ideal_solar_cell_0.5_μm_thick_by_direct_absorption_percent": 8.5}, "structure": {"cell": {"a": 6.961, "b": 8.699, "c": 3.84}, "sites": [["Hg", "4e", 0.25, 0.25, 0], ["O", "4i", 0, 0.1361, 0], ["H", "2a", 0, 0, 0], ["Br", "2c", 0.5, 0, 0.5]], "relaxed_in": "r²SCAN", "starting_structure": "a calculated one from the Alexandria database"}, "ground_state": {"method": "r²SCAN", "program": "dft", "energy_above_hull_meV_per_atom": 45, "magnetic_order": "none"}, "notes_on_the_results": {"notes": ["Every transition is moved up by 0.82 eV, which makes the least direct gap 2.44 eV, as in HSE06. The band gap in HSE06 is 2.20 eV, and without phonons nothing is absorbed between the two.", "The transition across r²SCAN's least direct gap, at Γ, is weak: its Kane energy 2|p|²/m is 0.64 eV, as a mean over polarisations (0.00 along a, 0.00 along b and 1.9 along c). The first transition at that point whose mean Kane energy is 1 eV or more lies 0.92 eV higher.", "Some polarisation reaches 1 per μm at 2.46 eV, and at 3.62 eV all of them do, a spread of 1.17 eV. By axis, it is first reached at 3.62 eV along a, 3.34 eV along b and 2.46 eV along c.", "Up to 9 eV, the mean ε₂, smoothed by 0.1 eV, has peaks of 2.8 at 5.0 eV and 6.0 at 6.7 eV.", "The mean index rises by 0.0957 from 656 to 486 nm, for an Abbe number of 12.0, which doesn't count, since the crystal absorbs at or near those wavelengths.", "Sunlight (AM1.5G) offers 10.6 mA/cm² above the band gap of 2.20 eV, of which a film 500 nm thick on a mirror, with no reflection at its front, absorbs 4.9 by direct transitions. With only the radiative loss of a perfect absorber with that gap, a film's efficiency would be 8.5%.", "Spin–orbit coupling, which is left out, narrows the band gap by 0.15 eV, but hardly changes the least direct one.", "The remaining notes are on the crystal's structure and ground state.", "The crystal's relaxation began in space group Cmc2_1 with 12 atoms in the primitive cell, and ended within 0.03 Å of the higher symmetry of space group Cmmm."]}, "run_times": {"this_property": ["HSE06 single point with band energies (6 atoms, 147 k-points, bands at 3 k-points): 17 s on 16 vCPUs (Intel Xeon).", "r²SCAN single point with independent-particle optics (6 atoms, 128 k-points, 54 bands, k·p interpolation between the k-points): 61 s on 4 vCPUs (Intel Xeon).", "r²SCAN single point with independent-particle optics (6 atoms, 128 k-points, 1 k-point for the optics, 11 empty bands): 6 s on 4 vCPUs (Intel Xeon).", "Together these used 9.0 vCPU-minutes."]}}